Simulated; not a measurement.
{"formula": "Ta3Pd2Pt2", "space_group": "Cmmm", "property": "relaxed structure and formation energy", "method": {"name": "r²SCAN", "program": "dft", "known_error": "On alloys and other crystals with few anions or none in our tests, it missed measured formation enthalpies by 0.05 eV per atom and volumes by 1.5% on average. Its competing phases and elements may have used any of our builds. Put on one zero, their energies agreed within 0.13 meV per atom in nine of ten, but about one magnetic run in fifty ended in another state."}, "notes": ["A learned potential took the relaxation's first steps, and DFT finished it. No distortion of lower symmetry was looked for, except any that an order of spins or orbitals brings, so the crystal may be unstable against one.", "The values with spin–orbit coupling rest on a further run, with no atom moved. All the others leave it out.", "The hull is built from a list of measured and predicted phases of these elements, in the same method. Most of those were relaxed by a learned potential and then loosely by DFT, which in a few left the potential's cell as it was.", "In our tests the cohesive energies of 22 transition metals missed by 0.4 eV per atom on average, and a compound carries its elements' errors in proportion.", "The states at the Fermi level are averaged over about 0.1 eV.", "A label such as Ta1 counts that element's sites, in the structure's order.", "The formation energy is relative to bcc Ta, fcc Pd (ferromagnetic in r²SCAN, unlike the real metal; the moments lower that metal by about 10 meV per Pd atom) and fcc Pt.", "Our list of phases has no other structure of this formula, so none was compared."], "structure": {"cell": {"a": 4.127, "b": 19.531, "c": 2.777}, "sites": [["Ta", "2a", 0, 0, 0], ["Ta", "4i", 0, 0.1482, 0], ["Pd", "4j", 0, 0.2903, 0.5], ["Pt", "4j", 0, 0.4287, 0.5]], "relaxed_in": "r²SCAN", "before_relaxation": {"source": "a calculated one from the Alexandria database", "space_group": "Cmmm", "cell": {"a": 4.157, "b": 19.616, "c": 2.804}, "sites": [["Ta", "2a", 0, 0, 0], ["Ta", "4i", 0, 0.1488, 0], ["Pd", "4j", 0, 0.2904, 0.5], ["Pt", "4j", 0, 0.4287, 0.5]]}}, "values": {"formation_energy_eV_per_atom": -0.501, "energy_above_hull_meV_per_atom": 99, "cohesive_energy_eV_per_atom": 6.71, "band_gap_eV": 0.0, "states_at_fermi_level_per_eV_per_atom": 0.54, "unenhanced_sommerfeld_coefficient_mJ_per_K2_per_mol_of_atoms": 1.27, "density_g_per_cm3": 17.01, "volume_Å3_per_atom": 15.98, "magnetic_order": "none", "formation_energy_with_spin_orbit_eV_per_atom": -0.5, "band_gap_with_spin_orbit_eV": 0.0, "states_at_fermi_level_with_spin_orbit_per_eV_per_atom": 0.53, "dimensions_of_bonding": 3, "is_polar": false, "nearest_neighbours_Å": {"Pd–Pd": 2.6, "Pd–Pt": 2.7, "Ta–Pd": 2.76, "Ta–Ta": 2.78}, "neighbours": {"Ta1": "4 Ta (2 at 2.78 and 2 at 2.89 Å) and 8 Pt at 2.85 Å [cuboctahedron]", "Ta2": "6 Pd (4 at 2.76 and 2 at 3.10 Å), 3 Ta (2 at 2.78 and 1 at 2.89 Å) and 4 Pt at 2.91 Å", "Pd": "4 Pd (2 at 2.60 and 2 at 2.78 Å), 1 Pt at 2.70 Å and 6 Ta (4 at 2.76 and 2 at 3.10 Å)", "Pt": "1 Pd at 2.70 Å, 3 Pt at 2.78 Å and 8 Ta (4 at 2.85 and 4 at 2.91 Å) [cuboctahedron]"}, "lowest_mixture_of_other_formulas": [{"formula": "TaPdPt", "space_group": "Ama2", "share_of_atoms": 0.686, "formation_energy_eV_per_atom": -0.664, "structure_is_by_analogy": true}, {"formula": "Ta3Pt", "space_group": "Pm-3n", "share_of_atoms": 0.229, "formation_energy_eV_per_atom": -0.46, "structure_is_by_analogy": true}, {"formula": "TaPd2", "space_group": "Immm", "share_of_atoms": 0.086, "formation_energy_eV_per_atom": -0.456, "structure_is_from": "the Materials Project"}], "energy_above_that_mixture_meV_per_atom": 99}, "notes_on_the_results": {"notes": ["No lower state came from starting with parallel or opposed spins."]}, "run_times": {"relaxation_and_ground_state": ["The learned potential PET-MAD, first guess at the structure, which DFT may not use (7 atoms): 14 s on 4 vCPUs (AMD EPYC).", "r²SCAN single point, 9 runs: from 10 s (7 atoms, 84 k-points, spin-polarised) to 58 s (14 atoms, 140 k-points, spin-polarised, light settings) on 4 vCPUs (Intel Xeon), summing to 3.7 min.", "r²SCAN single point, 3 runs (14 atoms, spin-polarised, light settings): from 15 s (140 k-points) to 18 s (160 k-points) on 16 vCPUs, summing to 50 s.", "r²SCAN relaxation (7 atoms, 320 k-points, 6 steps): 34 s on 4 vCPUs (Intel Xeon).", "r²SCAN relaxation (7 atoms, 832 k-points, 5 steps): 17 s on 16 vCPUs (Intel Xeon).", "r²SCAN single point with band energies (7 atoms, 384 k-points, bands at 323 k-points): 8 s on 16 vCPUs (AMD EPYC).", "r²SCAN single point with density of states (7 atoms, 180 k-points, 1,440-point k-mesh for the density of states): 38 s on 4 vCPUs (Intel Xeon).", "r²SCAN+SOC single point with density of states (7 atoms, 180 k-points, 1,440-point k-mesh for the density of states): 37 s on 16 vCPUs (Intel Xeon).", "Together these used 50 vCPU-minutes."]}}